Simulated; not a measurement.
{"film": "Ni", "face": "Ni(111)", "precursor": "Ni(acac)2", "co_reactants": ["B2H6"], "abbreviations": {"Hacac": "acetylacetone (enol), C5H8O2", "acac": "acetylacetonate, C5H7O2"}, "about": "A calculated cycle of thermal atomic layer deposition (ALD), in growth on one face of the film itself, so it says nothing of nucleation on another material. Its values are calculated, and use a measurement only where they say so. The precursor and the process may never have been tried, and volatility wasn't calculated. * marks an adsorbed species, (g) a gas and (s) a solid. Formulas show which atoms are joined, and no multiple bonds.", "caveat": "In rev-vdW-DF2's tests of this slab with Cl, CO and an adatom, a finer k-mesh than the energies' moved an energy of adsorption by up to 0.01 eV (0.8%), a wider cell (where the site was the same) by 0.007 eV (0.4%), and more held layers by 0.01 eV (0.6%), where the percentages are of those energies' mean size. r²SCAN+rVV10 makes the clean slab a stronger magnet than rev-vdW-DF2 does (0.81 μB an atom against 0.65), and can stand apart on it: counted from CH₄ and H₂, it puts a C atom 0.48 eV higher, against at most 0.13 on the pure metals without spin.", "series": ["Thermal ALD on Ni(111) with B2H6, in which the metal's precursor changes", "Thermal ALD on Ni(111) from Ni(acac)2, in which the co-reactant changes", "Thermal ALD from Ni(acac)2 and B2H6, in which the film or its face changes"], "conditions": "Ni(acac)2 at 10 Pa for 2 s, then B2H6 at 100 Pa for 10 s, each followed by 5 s in vacuum. Single BH3 units are in equilibrium with larger molecules, which are taken to land as such units with no barrier.", "method": {"slab": "The slab was cut from the crystal at rev-vdW-DF2's lattice (a = 3.497 Å), and is 6.1 Å thick, with its lowest 50% of atoms held. It's a magnet in rev-vdW-DF2, with up to 0.7 μB on an atom, and the learned potentials that proposed its structures take no spin.", "dft": "Plane-wave PAW DFT in our DFT code. Each adsorbed fragment and each step was calculated alone on a slab about 11 to 14 Å wide. Learned potentials proposed poses and paths, and rev-vdW-DF2 gave the structures and the adsorbates' harmonic vibrations. r²SCAN+rVV10, optB88-vdW and RPBE are single points on those. optB88-vdW is close kin to rev-vdW-DF2, so their agreement shows little. RPBE has no dispersion, and can leave a molecule unbound on those structures, which acts as a false barrier to its landing, so its kinetics means little for bulky precursors.", "network": "The steps were listed by rule: the loss of each ligand, the scissions of small fragments, chosen transfers of H and of ligands, and the ways to volatile products. A step outside that list may be faster. A metal complex or silane that any of our cycles doses is taken only in the pose in which it lands, even where a step makes it on the face. Some have a form that is lower by 0.2 to about 2 eV, so such a step can be far too slow. A larger ligand breaks down only by the one or two routes that a rough search with the learned potential PET-MAD found easiest, and takes H in one order. That choice matters: for one Ru precursor, adding other cycles' carbon fragments cut the growth 7 to 600 times, and the precursor's own deposition thousands of times.", "rates": "Harmonic transition-state theory, on the adsorbates' own modes less a saddle's lowest, with those under 50 cm⁻¹ raised to that, and ideal gases with their full entropy. There's no tunnelling, and equivalent paths count once. Diffusion and a molecule's landing in its adsorbed state are assumed to have no barrier. An atom joins or leaves a solid, with no barrier, as a bare adatom. On a flat face a lone one usually lies well above the solid, so the last ligand may leave more easily at a real step or island. A metal atom can also do so with one of the face's O, as at a kink, and in a further run with one halogen. Either can give etching, which may or may not be real. Where DFT's layers of a compound film's own elements, or of Al or Zn, gather into islands, atoms also pass straight between those and the solids, which can speed etching as well as growth, though a step's values are a lone adatom's. Other atoms first have to leave theirs.", "simulation": "Our own mean-field rate equations, with 15 sites a nm² and nothing fitted to measurements, ran from the clean face for up to 100 cycles. Residues can go on building up for thousands, so even a growth that isn't marked as still changing may later fall, or stop. By-products never return, one with a metal, Si or B but no C or H leaves no faster than its vapour pressure in that functional allows (where it isn't also a reactant, and the calculated solids and 100 Pa of O2 can make it up; RPBE's is often many powers of ten above the others', and can give false etching), and the face keeps its structure. In a cycle, residues stay on top and block the face, and a solid that their chemical potentials favour is only noted. The precursor was also run by itself, on the steps that all its cycles on this face share, and once more with its metal's carbides, nitrides, oxides and phosphides free to grow and one atomic layer of the film within reach. Any carbon of its own can also become graphite, with no barrier, in a third such run, and in no other. In those three its own O, and its N except on a nitride, are crowded as its other fragments are. No other solid has a surface of its own, so the model can miss the growth of an oxide that ends a real window. The cycles ended sooner only where they repeated exactly, or were very slow to integrate. Any others are marked as still changing if their deposit varied by over 5% plus 0.005 atoms a nm² in the last 30, unless they swing. A swing's mean can depend on the time steps. Si or B that nothing takes up stays adsorbed, so its dose limits itself by assumption. Bare foreign adatoms that are under 1e-20 a site name no solid, unless the face also holds islands of them, or bare carbon chains.", "crowding": "A fragment's binding weakens as in DFT's layers of it, or of one with the same two or more atoms other than H, and steeply beyond the densest, which a small cell can make too sharp for a large ligand. Any other, and NH3, is raised by the layer's spreading pressure times its van der Waals footprint, and if it's volatile by at most its binding. Any attraction in DFT's layers is left out, unless single atoms gather into islands. A gas with a calculated vapour pressure counts as volatile above 1e-4 Pa, a sharp switch that can itself start or stop the growth. Only this cycle's own layers lend their curves, so another cycle on this face may crowd the same fragment differently. A molecule that may lie on top of the layer takes almost no room, so one that evaporates slowly can pile up past a layer. A metal complex's saddle is raised as its reactants are, and any other by the mean of its two sides. There are no hydrogen bonds between unlike species, so NH3 and H2O are hindered too much. In 5678 of our rev-vdW-DF2 calculations of a fragment or a saddle in a layer of another, made after this rule was chosen, the mean rise was 0.52 eV, and 0.80 eV by this rule, whose mean error was 0.50 eV (77% of the rises' mean size). 40% of those layers were of O, CO, Cl or F, and 75% on pure metals. A full layer can jam, since a step's products need their whole size in it, which can give a false lack of growth. Growth can be very sensitive to those sizes: making one residue 7% smaller cut one cycle's a hundredfold, and giving fragments that differ only in H their own sizes, in place of one, moved some onsets by over 200 K, in several functionals alike. The model also assumes that H crowds only H, that bare metal atoms crowd only each other, that a co-reactant's own O, N, halogen, Si, B, Al or Zn species crowd only each other (but for O beside a halide or oxide precursor), and that all the rest crowd each other. In DFT's layers those groups do crowd each other. The assumption stands in for a real layer's defects and for reactions on top of it, so the groups' amounts can add up to more than a real face holds. One further run has a single group. Where a layer was calculated in two cells, and its lone fragment binds more strongly in the wider one than in the narrower, that gain is left out, as is any smaller repulsion. B with one or two H or halogens and no layer of its own is assumed to be crowded as B is, since by its footprint a full layer of B could never leave."}, "checks_against_measurements": ["This model missed our pass mark against published processes (70% of each outcome right, and temperatures within 50 K, better than guessing their median and 75% in order). So did an earlier version, whose cases guided its changes. It ran at its own doses, on flat faces, and is fitted to no case, but wasn't built blind to any. Growth counted, self-limited or not, at any temperature that the paper tried, unless one foreign solid stayed favoured. The figures are rev-vdW-DF2's. Its new cases are too few for a pass. Of 6 processes that grew the metal, it grew it in 3, but all of those are just old cases with one more dose. In 6 that grew an oxide or a nitride, it grew no metal, but nothing else either. For 7 precursors, its temperatures of decomposition were a mean 219 K from the published ones (42% of the absolute temperature; +162 K with its sign), or 120 K (23%; +40 K) if their carbon can become graphite, against 85 K for guessing their median. Many of the published ones are only upper bounds, and one is disputed. On the old cases, which are no test of the changes, it grew the metal in 19 of the 24 that did (RPBE in 4, and rev-vdW-DF2 in 2 if every adsorbate crowds every other), and wrongly in 3 of the 11 that didn't. It was off by 78 K (16%; +58 K) in 18 lowest reported temperatures of growth, against 47 K for guessing, and by 267 K (50%; +255 K) in 8 of decomposition, or 126 K (24%; +37 K) with graphite, against 86 K. Temperatures outside 50 to 650 °C count as those ends, and without graphite 9 of the 15 precursors didn't decompose below 650 °C. Most of the processes that grew the metal burn the ligands of Ru, Rh or Ir, and none confirms the model's growth from a chloride, or of a silicide or an aluminide.", "The model also missed our pass mark on published processes for Co, Cu, Ni, Pt, W and four nitrides, with no silicide or aluminide among them. They were listed beforehand, but the model was then changed after runs on closely related cycles, and a few weren't calculated. In rev-vdW-DF2 it grew the metal in 13 of 15 that did (7 if every adsorbate crowds every other, and 4 in RPBE), though two of those were only a Cu precursor's own decomposition. The count stayed at 13 until more of nitrogen's steps were added, which made it 14, but that came after these results had been seen, so the gain is no test. It grew the metal in just 2 of 12 more that had been set aside as poorer tests. It grew a conducting nitride in 2 of 10 that did, and only from 450 °C. Of 28 that gave an oxide, another nitride or nothing, it wrongly grew the conductor in 11 (4 with that crowding), and nothing in 14. With O₂ or O₃ as the only co-reactant, all 12 processes of Co, Cu, Ni and W really gave oxides, but it gave the metal in 7. It was off by a mean 122 K (23% of the absolute temperature; +89 K with its sign) in 11 lowest reported temperatures of growth, most of all on the nitrides, against 79 K for guessing their median. In 11 temperatures of decomposition, many only bounds and none on Cu or Ni, it was off by 264 K (51%; +264 K), or 135 K (26%; +84 K) with graphite, against 66 K. Those figures count as 650 °C the 2 that didn't grow below that, and the 7 that didn't decompose (1 with graphite).", "Against the tabulated enthalpies of 26 whole reactions of 12 precursors (halides, carbonyls and RuO₄), for each molecule of precursor, the mean absolute error was 1.57 eV (47% of the mean size) in rev-vdW-DF2, 1.59 (47%) in r²SCAN+rVV10, 1.94 (57%) in optB88-vdW and 1.76 (52%) in RPBE. Every one was too far uphill in every method, so the methods' spread doesn't show this error. VASP repeated three of them in all but RPBE, and was a further 0.05 to 0.36 eV uphill (2% to 13% of the error). In rev-vdW-DF2, 93 differences between them of over 0.3 eV (5.1 on average) were 15% off, and 95% had the right sign. So rev-vdW-DF2 missed our pass mark (0.5 eV and 15%). For 3 that burn two precursors' ligands, the mean absolute error was 5.53 eV (8.9% of the mean size) in rev-vdW-DF2, 4.46 (7.1%) in r²SCAN+rVV10, 5.67 (9.1%) in optB88-vdW and 4.88 (7.8%) in RPBE. So rev-vdW-DF2 missed our pass mark (the same).", "Against 15 barriers of small molecules on Ru, Rh, Ir and NiAl, derived from measurements (three are those of functionals that match molecular beams, one of them RPBE), the mean absolute error was 0.41 eV (46% of the mean size) in rev-vdW-DF2, 0.50 (55%) in r²SCAN+rVV10, 0.35 (39%) in optB88-vdW and 0.16 (18%) in RPBE. On average rev-vdW-DF2 put the 7 from the gas 0.56 eV (77%) too low, the 5 splittings on the surface 0.29 eV (31%) too low and the 3 recombinations 0.28 eV (22%) too high. In rev-vdW-DF2, 29 differences between them of over 0.2 eV (0.87 on average) were 58% off, and 86% had the right sign. So rev-vdW-DF2 missed our pass mark (0.2 eV and 25%, with differences under 50% off and 85% right in sign). RPBE met it. Trends between faces are barely tested. No measured case had a halogen, a precursor or a large ligand, or was on Mo or a silicide.", "Against 9 binding energies of H, O and small molecules on Ru, Rh and Ir, derived from measurements, the mean absolute error was 0.33 eV (29% of the mean size) in rev-vdW-DF2, 0.49 (43%) in r²SCAN+rVV10, 0.33 (29%) in optB88-vdW and 0.29 (25%) in RPBE. In rev-vdW-DF2, all of them were too strong. RPBE's error is mostly that of NH₃ and two alkanes, which it binds too weakly or not at all. In rev-vdW-DF2, 7 differences between them of over 0.2 eV (0.61 on average) were 25% off, and 100% had the right sign. So rev-vdW-DF2 missed our pass mark (0.2 eV and 25%, with differences under 50% off and 85% right in sign). Trends between faces are barely tested. No measured case had a halogen, a precursor or a large ligand, or was on Mo or a compound."], "this_network": {"fragments": 55, "steps": {"with a saddle": 80, "with no saddle on their lowest proposed path": 1}, "layers": 13}, "how_steps_are_given": "Each functional's list is the reaction energy and the barrier (electronic, in eV), and log10 of the rate constant per second at 200, 300 and 400 °C. All are for the bare face, and count from reactants that lie apart, so crowding changes them. A rate is the constant times each reactant's coverage, and a landing's is for one site at its dose's pressure. The bonds and the prefactor are rev-vdW-DF2's, and the prefactor goes with the electronic barrier at 300 °C. The lists of fastest steps rank only scissions, chosen transfers and desorption, and not additions or most other reverse steps, which may be faster.", "cycle": {"simulation": "rev-vdW-DF2's at 400 °C", "outcome": "no growth of Ni, with solid B favoured", "route": "A closed route for one unit of film, which doesn't run at any useful rate. It's pieced together from the commonest steps in any of that simulation's cycles, with a preference for taking up a co-reactant and for ordinary by-products.", "net": {"reaction": "Ni(acac)2(g) + 2 BH3(g) → Ni(s) + 2 BH2OC(CH3)(CHC(CH3)(O))(g) + H2(g)", "electronic energy, and free energy at 200, 300 and 400 °C with each gas at 1 bar, in eV": {"rev-vdW-DF2": [-4.04, -3.88, -3.85, -3.83], "r²SCAN+rVV10": [-3.9, -3.74, -3.72, -3.7], "optB88-vdW": [-3.84, -3.67, -3.65, -3.63], "RPBE": [-3.57, -3.41, -3.38, -3.36]}, "agreement": "The functionals agree on the sign at 300 °C, where they differ by up to 0.47 eV, or 13% of its mean size.", "by_other_methods": {"about": "Enthalpy at 298 K, partly from measurement. The gases and the solid's free atoms are in each method, in Gaussians, with rev-vdW-DF2's vibrations. The atoms condense by their elements' measured enthalpies of sublimation (CRC Handbook, 2000), and a compound forms from its elements in rev-vdW-DF2. It has no spin–orbit coupling, whose lowering of a heavy atom would put deposition further downhill. No rate or simulation uses it. Against the tabulated enthalpies of 12 reductions of gaseous halides and oxides by H₂, the mean absolute error was 0.46 eV (20% of the mean size) in ωB97M-V, 0.55 (23%) in ωB97M(2) and 0.35 (15%) in CCSD(T). So ωB97M-V missed our pass mark (0.5 eV and 15%). On the 26 reactions by which the slabs' methods were checked, the mean absolute error was 0.72 eV (21% of the mean size) in ωB97M-V, 0.85 (25%) in ωB97M(2) and 0.32 (9.4%) in CCSD(T). On the 3 that burn ligands, the mean absolute error was 1.68 eV (2.7% of the mean size) in ωB97M-V, 1.68 (2.7%) in ωB97M(2) and 0.32 (2.1%) in CCSD(T) (on the 1 that gave a value). No scored case had Rh or Ir. The double hybrid ωB97M(2) can break down on Ni and Co complexes: it gives 4.0 eV for Ni(CO)4 → Ni + 4 CO, over twice CCSD(T)'s 1.9. No scored case had Co.", "enthalpy_at_25_°C_eV": {"CCSD(T)": -3.55, "ωB97M-V": -4.08, "ωB97M(2)": -3.38}}}, "doses": [{"dose": "Ni(acac)2", "sum": "Ni(acac)2(g) + 4 CHC* + 2 B* → Ni(s) + 2 BH2OC(CH3)(CHC(CH3)(O))(g) + 4 C2*", "steps": [{"step": "Ni(acac)2(g) → Ni(acac)2*", "rev-vdW-DF2": [-2.17, 0.0, 3.7, 3.7, 3.6], "r²SCAN+rVV10": [-2.93, 0.0, 3.7, 3.7, 3.6], "optB88-vdW": [-2.18, 0.0, 3.7, 3.7, 3.6], "RPBE": [1.53, 1.53, -20.2, -17.4, -15.4]}, {"step": "Ni(acac)2* → Ni(acac)* + acac*", "note": "Its lowest proposed path only rose, with no saddle, so the barrier is a lower bound for that path.", "rev-vdW-DF2": [0.31, 0.6, 7.4, 8.6, 9.4], "r²SCAN+rVV10": [0.21, 0.39, 9.7, 10.5, 11.1], "optB88-vdW": [0.26, 0.52, 8.3, 9.3, 10.0], "RPBE": [-0.87, 0.25, 11.2, 11.7, 12.1], "log10_prefactor": 13.9}, {"step": "Ni(acac)* → Ni* + acac*", "rev-vdW-DF2": [0.36, 0.71, 4.5, 5.6, 6.5], "r²SCAN+rVV10": [0.31, 0.67, 4.8, 6.0, 6.8], "optB88-vdW": [0.48, 0.82, 3.3, 4.7, 5.7], "RPBE": [1.34, 1.74, -6.5, -3.4, -1.2], "bonds_at_the_saddle": "Ni–O 2.44 Å", "log10_prefactor": 11.9}, {"step": "CHC* → C2* + H*", "times": "4", "rev-vdW-DF2": [0.51, 1.3, 1.0, 3.1, 4.7], "r²SCAN+rVV10": [0.42, 1.28, 1.2, 3.3, 4.8], "optB88-vdW": [0.53, 1.35, 0.4, 2.6, 4.2], "RPBE": [0.57, 1.35, 0.4, 2.7, 4.3], "bonds_at_the_saddle": "C–H 1.46 Å", "log10_prefactor": 14.5}, {"step": "B* + H* → BH*", "times": "2", "rev-vdW-DF2": [-0.35, 0.45, 9.6, 10.4, 11.0], "r²SCAN+rVV10": [-0.3, 0.43, 9.8, 10.5, 11.1], "optB88-vdW": [-0.42, 0.46, 9.5, 10.3, 10.9], "RPBE": [-0.51, 0.42, 9.9, 10.7, 11.2], "bonds_at_the_saddle": "B–H 1.38 Å", "log10_prefactor": 14.4}, {"step": "BH* + H* → BH2*", "times": "2", "rev-vdW-DF2": [0.22, 0.35, 9.9, 10.5, 11.0], "r²SCAN+rVV10": [0.12, 0.31, 10.3, 10.9, 11.3], "optB88-vdW": [0.21, 0.37, 9.7, 10.4, 10.9], "RPBE": [0.16, 0.31, 10.4, 10.9, 11.3], "bonds_at_the_saddle": "B–H 1.54 Å", "log10_prefactor": 13.6}, {"step": "acac* + BH2* → BH2OC(CH3)(CHC(CH3)(O))*", "times": "2", "rev-vdW-DF2": [-0.32, 0.51, 7.5, 8.5, 9.1], "r²SCAN+rVV10": [-0.29, 0.53, 7.3, 8.2, 8.9], "optB88-vdW": [-0.28, 0.5, 7.6, 8.6, 9.2], "RPBE": [-0.18, 0.59, 6.7, 7.7, 8.5], "bonds_at_the_saddle": "B–O 2.15 Å", "log10_prefactor": 12.9}, {"step": "BH2OC(CH3)(CHC(CH3)(O))* → BH2OC(CH3)(CHC(CH3)(O))(g)", "times": "2", "rev-vdW-DF2": [1.45, 1.45, 2.8, 5.7, 7.6], "r²SCAN+rVV10": [2.04, 2.04, -3.5, 0.4, 3.2], "optB88-vdW": [1.31, 1.31, 4.4, 6.9, 8.7], "RPBE": [-0.74, 0.0, 13.0, 13.1, 13.1], "log10_prefactor": 18.4}, {"step": "Ni* → Ni(s)", "reaction_energy_eV": {"rev-vdW-DF2": -1.17, "r²SCAN+rVV10": -1.26, "optB88-vdW": -1.11, "RPBE": -1.05}}]}, {"dose": "B2H6", "sum": "2 BH3(g) + 4 C2* → H2(g) + 4 CHC* + 2 B*", "steps": [{"step": "BH3(g) → BH3*", "times": "2", "rev-vdW-DF2": [-2.28, 0.0, 0.8, 2.4, 3.6], "r²SCAN+rVV10": [-2.55, 0.0, 0.1, 1.9, 3.2], "optB88-vdW": [-2.11, 0.0, 1.4, 2.9, 4.0], "RPBE": [-1.65, 0.0, 1.3, 2.9, 4.0]}, {"step": "BH3* → BH2* + H*", "times": "2", "rev-vdW-DF2": [-0.07, 0.24, 11.6, 11.9, 12.2], "r²SCAN+rVV10": [0.09, 0.36, 10.3, 10.9, 11.3], "optB88-vdW": [-0.06, 0.26, 11.3, 11.7, 12.0], "RPBE": [-0.08, 0.2, 11.9, 12.2, 12.5], "bonds_at_the_saddle": "B–H 1.63 Å", "log10_prefactor": 14.0}, {"step": "BH2* → BH* + H*", "times": "2", "rev-vdW-DF2": [-0.22, 0.13, 12.4, 12.6, 12.7], "r²SCAN+rVV10": [-0.12, 0.18, 11.8, 12.1, 12.3], "optB88-vdW": [-0.21, 0.15, 12.2, 12.4, 12.5], "RPBE": [-0.16, 0.15, 12.2, 12.4, 12.6], "bonds_at_the_saddle": "B–H 1.54 Å", "log10_prefactor": 13.7}, {"step": "BH* → B* + H*", "times": "2", "rev-vdW-DF2": [0.35, 0.8, 5.9, 7.3, 8.2], "r²SCAN+rVV10": [0.3, 0.74, 6.6, 7.8, 8.7], "optB88-vdW": [0.42, 0.88, 5.0, 6.5, 7.6], "RPBE": [0.51, 0.93, 4.5, 6.1, 7.2], "bonds_at_the_saddle": "B–H 1.38 Å", "log10_prefactor": 14.3}, {"step": "C2* + H* → CHC*", "times": "4", "rev-vdW-DF2": [-0.51, 0.79, 5.5, 6.9, 7.9], "r²SCAN+rVV10": [-0.42, 0.86, 4.7, 6.3, 7.4], "optB88-vdW": [-0.53, 0.82, 5.1, 6.6, 7.6], "RPBE": [-0.57, 0.78, 5.6, 7.0, 7.9], "bonds_at_the_saddle": "C–H 1.46 Å", "log10_prefactor": 13.8}, {"step": "2 H* → H2*, with no saddle by assumption", "note": "Many starts of H2* fell apart as they relaxed on the learned potential PET-MAD, so the simulation lets it split and rejoin with no saddle, beside any path that has one. DFT didn't test that.", "reaction_energy_eV": {"rev-vdW-DF2": 0.82, "r²SCAN+rVV10": 0.85, "optB88-vdW": 0.79, "RPBE": 0.76}}, {"step": "H2* → H2(g)", "rev-vdW-DF2": [0.26, 0.26, 11.8, 12.2, 12.4], "r²SCAN+rVV10": [0.35, 0.35, 10.9, 11.4, 11.7], "optB88-vdW": [0.2, 0.2, 12.5, 12.7, 12.9], "RPBE": [0.0, 0.0, 13.0, 13.1, 13.1], "log10_prefactor": 14.4}]}]}, "competing_reactions": {"fastest_steps_of_each_reactant_and_ligand": {"Ni(acac)2*": [{"step": "Ni(acac)2* → Ni(CH3C(O)CHC(CH2)O)(acac)* + H*", "rev-vdW-DF2": [-0.3, 0.44, 10.3, 10.9, 11.4], "r²SCAN+rVV10": [-0.62, 0.17, 13.0, 13.1, 13.1], "optB88-vdW": [-0.28, 0.49, 9.8, 10.5, 11.0], "RPBE": [-0.27, 0.43, 10.5, 11.1, 11.5], "bonds_at_the_saddle": "C–H 1.45 Å", "log10_prefactor": 14.8}, {"step": "Ni(acac)2* → Ni(acac)* + acac*", "values": "as above"}, {"step": "Ni(acac)2* + H* → Ni(acac)* + Hacac*", "note": "Its top is the highest of several saddles.", "rev-vdW-DF2": [0.78, 1.18, 0.7, 3.1, 4.9], "r²SCAN+rVV10": [0.92, 1.28, -0.3, 2.3, 4.2], "optB88-vdW": [0.71, 1.09, 1.6, 3.9, 5.5], "RPBE": [-0.58, 0.56, 7.3, 8.6, 9.5], "bonds_at_the_saddle": "Ni–O 2.45 Å, O–H 0.99 Å", "log10_prefactor": 13.6}, {"step": "Ni(acac)2* → Ni(acac)2(g)", "rev-vdW-DF2": [2.17, 2.17, -2.7, 1.5, 4.3], "r²SCAN+rVV10": [2.93, 2.93, -10.7, -5.2, -1.3], "optB88-vdW": [2.18, 2.18, -2.7, 1.4, 4.3], "RPBE": [-1.53, 0.0, 13.0, 13.1, 13.1], "log10_prefactor": 20.6}], "BH3*": [{"step": "BH3* → BH2* + H*", "values": "as above"}, {"step": "BH3* → BH3(g)", "rev-vdW-DF2": [2.28, 2.28, -7.4, -3.2, -0.3], "r²SCAN+rVV10": [2.55, 2.55, -10.3, -5.6, -2.3], "optB88-vdW": [2.11, 2.11, -5.6, -1.7, 1.0], "RPBE": [1.65, 1.65, -0.7, 2.3, 4.4], "log10_prefactor": 16.8}], "acac*": [{"step": "acac* → CH3C(O)CHC(CH2)O* + H*", "rev-vdW-DF2": [-0.05, 0.72, 7.3, 8.4, 9.2], "r²SCAN+rVV10": [-0.11, 0.85, 5.8, 7.2, 8.2], "optB88-vdW": [0.0, 0.74, 7.0, 8.2, 9.0], "RPBE": [0.05, 0.65, 7.9, 8.9, 9.7], "bonds_at_the_saddle": "C–H 1.47 Å", "log10_prefactor": 14.7}]}, "the_precursor_alone": {"about": "One dose and purge of the precursor on the clean face at 400 °C, in rev-vdW-DF2's simulation.", "gases_given_off_less_taken_up_per_nm2": {"H2(g)": 11, "CO(g)": 6.3, "Ni(acac)2(g)": -1.6, "CH2CO(g)": 0.056}, "left_on_each_nm2": {"C2*": 4.7, "C*": 0.093}, "one_of_its_routes": "Ni(acac)2(g) → Ni(s) + 4 CO(g) + 7 H2(g) + 3 C2*", "steps": [{"step": "Ni(acac)2(g) → Ni(acac)2*", "values": "as above"}, {"step": "Ni(acac)2* → Ni(CH3C(O)CHC(CH2)O)(acac)* + H*", "values": "as above"}, {"step": "Ni(CH3C(O)CHC(CH2)O)(acac)* → Ni(acac)* + CH3C(O)CHC(CH2)O*", "rev-vdW-DF2": [0.56, 0.98, 3.1, 5.0, 6.2], "r²SCAN+rVV10": [0.72, 1.06, 2.3, 4.2, 5.6], "optB88-vdW": [0.54, 0.96, 3.4, 5.2, 6.4], "RPBE": [-0.55, 0.63, 6.8, 8.0, 8.8], "bonds_at_the_saddle": "Ni–O 2.53 Å", "log10_prefactor": 13.6}, {"step": "Ni(acac)* → Ni(CH3C(O)CHC(CH2)O)* + H*", "rev-vdW-DF2": [-0.26, 0.46, 8.8, 9.4, 9.8], "r²SCAN+rVV10": [-0.41, 0.36, 9.8, 10.2, 10.5], "optB88-vdW": [-0.16, 0.6, 7.3, 8.1, 8.7], "RPBE": [0.6, 1.32, -0.3, 1.8, 3.3], "bonds_at_the_saddle": "C–H 1.45 Å", "log10_prefactor": 13.4}, {"step": "Ni(CH3C(O)CHC(CH2)O)* → Ni* + CH3C(O)CHC(CH2)O*", "rev-vdW-DF2": [0.57, 0.85, 4.1, 5.7, 6.8], "r²SCAN+rVV10": [0.6, 0.94, 3.2, 4.9, 6.1], "optB88-vdW": [0.65, 0.84, 4.2, 5.8, 6.8], "RPBE": [0.79, 0.92, 3.3, 5.0, 6.2], "bonds_at_the_saddle": "Ni–O 2.52 Å", "log10_prefactor": 13.1}, {"step": "CH3C(O)CHC(CH2)O* → CH2C(O)CHC(CH2)O* + H*", "times": "2", "rev-vdW-DF2": [-0.03, 0.59, 7.7, 8.6, 9.2], "r²SCAN+rVV10": [-0.01, 0.77, 5.8, 7.0, 7.9], "optB88-vdW": [0.06, 0.66, 7.0, 8.0, 8.7], "RPBE": [0.25, 0.73, 6.3, 7.4, 8.2], "bonds_at_the_saddle": "C–H 1.47 Å", "log10_prefactor": 13.8}, {"step": "CH2C(O)CHC(CH2)O* → CH2C(O)CHCO* + CH2*", "times": "2", "rev-vdW-DF2": [0.37, 0.98, 4.1, 5.8, 7.0], "r²SCAN+rVV10": [0.48, 1.06, 3.2, 5.1, 6.4], "optB88-vdW": [0.49, 1.02, 3.7, 5.4, 6.7], "RPBE": [0.43, 0.96, 4.3, 5.9, 7.1], "bonds_at_the_saddle": "C–C 2.04 Å", "log10_prefactor": 14.4}, {"step": "CH2C(O)CHCO* → CH2C(CH)O* + CO*", "times": "2", "rev-vdW-DF2": [-0.39, 0.61, 7.4, 8.5, 9.2], "r²SCAN+rVV10": [-0.12, 0.84, 4.9, 6.4, 7.5], "optB88-vdW": [-0.4, 0.62, 7.3, 8.4, 9.2], "RPBE": [-0.54, 0.52, 8.3, 9.2, 9.9], "bonds_at_the_saddle": "C–C 1.86 Å", "log10_prefactor": 13.8}, {"step": "CH2C(CH)O* → CH2CO* + CH*", "times": "2", "rev-vdW-DF2": [-0.19, 0.53, 8.0, 9.0, 9.7], "r²SCAN+rVV10": [0.01, 0.6, 7.3, 8.4, 9.2], "optB88-vdW": [-0.16, 0.54, 7.9, 8.9, 9.6], "RPBE": [-0.27, 0.49, 8.5, 9.4, 10.0], "bonds_at_the_saddle": "C–C 1.92 Å", "log10_prefactor": 13.7}, {"step": "CH2CO* → CHCO* + H*", "times": "2", "rev-vdW-DF2": [-0.42, 0.43, 10.0, 10.6, 11.0], "r²SCAN+rVV10": [-0.39, 0.49, 9.4, 10.1, 10.6], "optB88-vdW": [-0.33, 0.55, 8.8, 9.6, 10.2], "RPBE": [-0.35, 0.49, 9.4, 10.0, 10.5], "bonds_at_the_saddle": "C–H 1.39 Å", "log10_prefactor": 14.4}, {"step": "CHCO* → CO* + CH*", "times": "2", "rev-vdW-DF2": [-0.83, 0.31, 10.2, 10.8, 11.2], "r²SCAN+rVV10": [-0.58, 0.49, 8.3, 9.2, 9.8], "optB88-vdW": [-0.88, 0.3, 10.3, 10.9, 11.2], "RPBE": [-0.91, 0.24, 10.9, 11.4, 11.7], "bonds_at_the_saddle": "C–C 1.80 Å", "log10_prefactor": 13.5}, {"step": "CO* → CO(g)", "times": "4", "rev-vdW-DF2": [2.01, 2.01, -4.7, -1.1, 1.4], "r²SCAN+rVV10": [2.03, 2.03, -4.9, -1.3, 1.2], "optB88-vdW": [1.93, 1.93, -3.9, -0.4, 2.0], "RPBE": [1.48, 1.48, 1.0, 3.6, 5.4], "log10_prefactor": 16.5}, {"step": "CH2* → CH* + H*", "times": "2", "rev-vdW-DF2": [-0.38, 0.29, 10.8, 11.2, 11.5], "r²SCAN+rVV10": [-0.29, 0.35, 10.0, 10.6, 11.0], "optB88-vdW": [-0.36, 0.31, 10.5, 10.9, 11.3], "RPBE": [-0.33, 0.32, 10.4, 10.9, 11.3], "bonds_at_the_saddle": "C–H 1.67 Å", "log10_prefactor": 13.7}, {"step": "2 CH* → C2H2*", "times": "3", "rev-vdW-DF2": [-0.32, 0.75, 5.0, 6.5, 7.4], "r²SCAN+rVV10": [-0.52, 0.66, 6.0, 7.3, 8.1], "optB88-vdW": [-0.28, 0.78, 4.6, 6.1, 7.2], "RPBE": [-0.31, 0.78, 4.7, 6.2, 7.2], "bonds_at_the_saddle": "C–C 1.90 Å", "log10_prefactor": 13.0}, {"step": "C2H2* → CHC* + H*", "times": "3", "rev-vdW-DF2": [0.31, 1.13, 2.9, 4.8, 6.1], "r²SCAN+rVV10": [0.29, 1.13, 2.9, 4.8, 6.2], "optB88-vdW": [0.34, 1.17, 2.4, 4.4, 5.8], "RPBE": [0.39, 1.24, 1.7, 3.9, 5.3], "bonds_at_the_saddle": "C–H 1.77 Å", "log10_prefactor": 14.7}, {"step": "CHC* → C2* + H*", "times": "3", "values": "as above"}, {"step": "2 H* → H2*, with no saddle by assumption", "times": "7", "values": "as above"}, {"step": "H2* → H2(g)", "times": "7", "values": "as above"}, {"step": "Ni* → Ni(s)", "values": "as above"}]}, "by_thermodynamics": {"about": "Each reactant's most favourable overall reaction by itself or with the film, whatever its rate, among the calculated solids and this network's gases, by rev-vdW-DF2's free energy at 300 °C.", "Ni(acac)2": {"reaction": "Ni(acac)2(g) → Ni(s) + 9/2 C(s) + 2 CO2(g) + 7/2 CH4(g)", "electronic energy, and free energy at 200, 300 and 400 °C with each gas at 1 bar, in eV": {"rev-vdW-DF2": [-2.75, -5.83, -6.41, -6.97], "r²SCAN+rVV10": [-2.54, -5.63, -6.2, -6.77], "optB88-vdW": [-2.71, -5.79, -6.37, -6.93], "RPBE": [-3.05, -6.14, -6.71, -7.27]}, "agreement": "The functionals agree on the sign at 300 °C, where they differ by up to 0.51 eV, or 8% of its mean size."}, "B2H6": {"reaction": "6 Ni(s) + B2H6(g) → 2 Ni3B(s) + 3 H2(g)", "electronic energy, and free energy at 200, 300 and 400 °C with each gas at 1 bar, in eV": {"rev-vdW-DF2": [-2.21, -3.62, -3.83, -4.06], "r²SCAN+rVV10": [-1.87, -3.27, -3.49, -3.72], "optB88-vdW": [-1.85, -3.25, -3.47, -3.7], "RPBE": [-1.72, -3.13, -3.34, -3.57]}, "agreement": "The functionals agree on the sign at 300 °C, where they differ by up to 0.49 eV, or 14% of its mean size."}}, "decomposition_in_the_gas": {"method": "Single points in Gaussian bases in our DFT code, on PBE0-D3(BJ) structures, for the single steps that a search with the learned potential OrbMol-v2 found likeliest. Saddles have transition-state theory's rates, and bonds that break without one a ceiling, from rejoining at every collision. The rates are for 10 Pa of the vapour in 100 Pa of N2, and are forward ones alone, so less is lost where the products rejoin. Surfaces, chains and routes of several steps aren't counted, and can be far faster. Against 5 measured rates of silanes' and aluminium alkyls' eliminations at high pressure, the rates were off by a mean factor of 18.1 in ωB97M-V, 19.8 in PBE0-D3(BJ) and 86.0 in r²SCAN-D4. As free-energy barriers, in ωB97M-V, 8 differences between them of over 0.2 eV (0.68 on average) were 29% off, and 100% had the right sign. So ωB97M-V missed our pass mark (tenfold, with differences under 50% off and 85% right in sign). No transition metal's rate was checked, nor the slowing at low pressure. These rates aren't in the simulation.", "Ni(acac)2": {"fastest_at_400_°C": "Ni(acac)2 → Ni(acac)(CH3) + CH3C(O)CHCO", "doubts": ["Some of these results are doubtful; see the notes after them."], "log10 of a ceiling on the calculated channels' forward rate per second at 200, 300 and 400 °C": {"ωB97M-V": [-10.2, -6.0, -3.0], "PBE0-D3(BJ)": [-9.4, -5.3, -2.4], "r²SCAN-D4": [-10.0, -4.3, -0.3], "ωB97M(2)": [-12.4, -6.2, -1.9], "CCSD(T)": [-10.5, -4.7, -0.6]}, "notes_on_the_results": {"doubts": ["The fastest channel, Ni(acac)2 → Ni(acac)(CH3) + CH3C(O)CHCO, needs a change of spin, so its real rate may be lower by many powers of ten.", "ωB97M-V's barrier of Ni(acac)2 → Ni(acac)(CH3) + CH3C(O)CHCO is 31 kJ/mol above CCSD(T)'s 192 (both electronic), so the main value is unsure."]}}, "B2H6": {"fastest_at_400_°C": "BH3 → BH + H2", "doubts": ["These are the rates of the route through single BH3 alone, and neither the vapour's rate nor a ceiling on it: at 300 °C it's mostly oligomers, which may decompose far faster by themselves.", "The splitting of B2H6 isn't counted as decomposition. In ωB97M-V, under 0.1% of the formula units in 10 Pa are single BH3 at 100 °C, and 12.3% at 400 °C. The total lacks their reactions with each other, and the oligomers' own channels."], "log10 of the calculated channels' forward rate per second at 200, 300 and 400 °C": {"ωB97M-V": [-31.9, -23.5, -17.6], "PBE0-D3(BJ)": [-34.6, -25.7, -19.4], "r²SCAN-D4": [-33.9, -25.1, -19.0], "ωB97M(2)": [-32.9, -24.3, -18.2], "CCSD(T)": [-30.6, -22.4, -16.6]}}}}, "simulated_growth": {"about": "Simulated every 25 °C. Growth is the metal's atoms a nm² in the last cycle, and counts from 0.15. It's unlimited, as in chemical vapour deposition, if it's over 30 or if a dose of the precursor by itself still deposits over a quarter as much after 200 to 1,900 s of it, on the shared steps, which lack any traps or routes that this cycle's add. That deposit may then still be changing, by tenfold or more. What one reactant deposits otherwise is named at about that share, and etching is a net loss of the metal. Such rates assume an endless supply of gas. Self-limited growth needn't be saturated, since the cycle may clear the residues that stop a reactant by itself. A window is where growth is self-limited, the metal's share of the deposit is within 9 at.% of the film's, the precursor doesn't go on depositing with its residues, and no foreign solid is named. One is named only if it's favoured at the end of every dose (in unlimited growth, of the precursor's), among the elements and the incomplete set of compounds, nearly all binary, that were calculated. The face also has to hold over one atom a nm² of each of its foreign elements, even if only in whole ligands, so a solid may be favoured within a window too. Of several, the one that gains most for each of its atoms is named, though another may be more stable. All four functionals put every checked deposition from a halide, a carbonyl or RuO4 too far uphill, by about half of its enthalpy's mean size, so a lack of growth, or etching, may be false even where they agree.", "doubt": "With no Hubbard U, rev-vdW-DF2 forms NiO from its elements with a static energy of -1.50 eV, 40% less in size than r²SCAN+rVV10's -2.51, so it may miss an oxide. The precursor's carbon has no sink in the model's main runs, so any that stays shuts the face, and limits the growth by assumption. A lack of deposition by the precursor alone, or a window's upper end, is therefore no sign that it's stable. In the other limit, if its carbon can also become graphite with no barrier, which may be too easy, the precursor alone first goes on depositing at 225 °C in rev-vdW-DF2. Only bare C atoms and chains become graphite, so any other fragments can jam the face, and delay that by over 100 K. Near or below the simulated amounts of B*, DFT's layers rebuild the face or react, so their saturation is unsure, and a real face may go on reacting.", "rev-vdW-DF2": {"outcomes": {"50 °C": "no growth of Ni, with solid B13C2 favoured", "75 to 100 °C": "no growth of Ni, with solid B6O favoured", "125 to 650 °C": "no growth of Ni, with solid B favoured"}, "°C": [100, 150, 200, 250, 300, 350, 400], "Ni in a cycle": [0, 0, 0, 0, 0, 0, 0], "Ni from the precursor alone, with no sink for its carbon": [0, 0, 0, 0, 0, 0, 0], "Ni from the precursor alone, if its residues can form solids, and its carbon graphite, with no barrier": [0, 0, 0.069, 2.1, 30, 280, 1900], "C left in broken ligands by its first dose": [9.5, 9.5, 9.4, 9.0, 9.5, 9.5, 9.5], "at_400_°C_where_the_cycles_give_no_growth": {"left_on_each_nm2": {"B*": 25, "C2*": 4.7, "C*": 0.094}, "most_limiting_step": "C2H2* → C2H2(g), in the dose and purge of B2H6. Its barrier on the bare face is 2.83 eV. Made ten times faster both ways, it raises the growth a few cycles later from 2.7e-05 to 4.6e-05, the most of 13 tried that pile up no residue. Over the last 20 of 200 more cycles the mean growth is 0.00017 with that haste, and 1.2e-05 without."}}, "r²SCAN+rVV10": {"outcomes": {"50 to 125 °C": "no growth of Ni, with solid B13C2 favoured", "150 to 650 °C": "no growth of Ni, with solid B favoured"}, "°C": [100, 150, 200, 250, 300, 350, 400], "Ni in a cycle": [0, 0, 0, 0, 0, 0, 0], "Ni from the precursor alone, with no sink for its carbon": [0, 0, 0, 0, 0, 0, 0], "Ni from the precursor alone, if its residues can form solids, and its carbon graphite, with no barrier": [0, 0.014, 0.41, 8.4, 110, 990, 6300], "C left in broken ligands by its first dose": [8.1, 9.5, 9.5, 9.5, 9.5, 9.5, 9.5], "at_400_°C_where_the_cycles_give_no_growth": {"left_on_each_nm2": {"B*": 25, "C2*": 4.7, "C*": 0.056}, "most_limiting_step": "C2H2* → C2H2(g), in the dose and purge of B2H6. Its barrier on the bare face is 2.99 eV. Made ten times faster both ways, it raises the growth a few cycles later from 3.9e-05 to 8.4e-05, the most of 15 tried that pile up no residue. Over the last 20 of 200 more cycles the mean growth is 0.00034 with that haste, and 1.9e-05 without."}}, "optB88-vdW": {"outcomes": {"50 to 75 °C": "no growth of Ni, with solid B13C2 favoured", "100 to 650 °C": "no growth of Ni, with solid B favoured"}, "°C": [100, 150, 200, 250, 300, 350, 400], "Ni in a cycle": [0, 0, 0, 0, 0, 0, 0], "Ni from the precursor alone, with no sink for its carbon": [0, 0, 0, 0, 0, 0, 0], "Ni from the precursor alone, if its residues can form solids, and its carbon graphite, with no barrier": [0, 0.018, 0.35, 8.0, 100, 850, 5300], "C left in broken ligands by its first dose": [9.7, 9.5, 9.4, 9.4, 9.5, 9.5, 9.5], "at_400_°C_where_the_cycles_give_no_growth": {"left_on_each_nm2": {"B*": 25, "C2*": 4.7, "C*": 0.14}, "most_limiting_step": "C2H2* → C2H2(g), in the dose and purge of Ni(acac)2. Its barrier on the bare face is 2.65 eV. Made ten times faster both ways, it raises the growth a few cycles later from 0.00037 to 0.0037, the most of 18 tried that pile up no residue. Over the last 20 of 200 more cycles the mean growth is 0.005 with that haste, and 0.00028 without."}}, "RPBE": {"outcomes": {"50 to 650 °C": "no growth of Ni, with solid B favoured"}, "°C": [100, 150, 200, 250, 300, 350, 400], "Ni in a cycle": [0, 0, 0, 0, 0, 0, 0], "Ni from the precursor alone, with no sink for its carbon": [0, 0, 0, 0, 0, 0, 0], "Ni from the precursor alone, if its residues can form solids, and its carbon graphite, with no barrier": [0, 0, 0, 0, 0, 0, 0], "C left in broken ligands by its first dose": [0, 0, 0, 0, 0, 0, 0], "at_400_°C_where_the_cycles_give_no_growth": {"left_on_each_nm2": {"B*": 24}}}, "rev-vdW-DF2, if every adsorbate crowds every other": {"50 to 650 °C": "no growth of Ni, with solid B favoured"}}, "one_simulated_cycle": {"about": "Cycle 100 of rev-vdW-DF2's simulation at 400 °C, on each nm². Only the largest amounts are given.", "doses": [{"dose": "Ni(acac)2", "gases_given_off_less_taken_up": {}, "left_after_its_purge": {"B*": 25, "C2*": 4.7, "C*": 0.094}}, {"dose": "B2H6", "gases_given_off_less_taken_up": {}, "left_after_its_purge": {"B*": 25, "C2*": 4.7, "C*": 0.094}}]}, "simulated_window_up_to_400_°C": {"rev-vdW-DF2": "none", "r²SCAN+rVV10": "none", "optB88-vdW": "none", "RPBE": "none", "agreement": "No functional has one.", "rev-vdW-DF2, if every adsorbate crowds every other": "none"}}